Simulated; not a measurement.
{"formula": "TiAu", "space_group": "P4/mmm", "property": "optical response and colour of a metal", "method": {"name": "r²SCAN", "program": "dft", "known_error": "In our tests on 21 metals, its reflectance near 633 nm missed the measured one by 4 percentage points in the median, but by 19 to 28 in copper, TiN and AuAl₂, and in an earlier test by 38 in VN."}, "notes": ["The spectrum is that of independent particles, without local fields or spin–orbit coupling. The free electrons' damping isn't calculated, but taken as 0.1 eV. The transitions between bands are smeared by 0.1 eV, and their lifetimes, which would smooth peaks and dips, are left out.", "A reflectance is a flat surface's at normal incidence, and the colour is that of its mirror reflection in daylight. They and ε are means over polarisations. The film is free-standing and has that mean ε, and the sunlight is AM1.5G. The sphere is far smaller than the wavelength, and a value for a range is a mean over photon energy.", "r²SCAN puts the filled d bands of Au too high, so any transitions from them begin too low, in a true metal by some tenths of an eV. These are the figures of the magnetic order that is given, and can change much with that order. The plasma energy and colour can be far off if the moments are false.", "The lowest plasmon is taken as the first energy at which ε₁ rises through zero with an ε₂ under 2, or under 5 if that zero is sharp. The strongest peak of energy loss can lie far higher. Over 8 eV ε₁ often grazes zero, so the plasmon can be many eV wide, and another zero could have counted. Its energy hasn't been tested against measurement.", "The remaining notes are on the crystal's structure and ground state.", "r²SCAN can give a metal moments that are too large, or that the real one lacks, and can choose the wrong order."], "caution": "The crystal's structure or ground state is in some doubt; see the notes after the results.", "values": {"unscreened_plasma_energy_of_free_electrons_eV": 5.91, "least_unscreened_plasma_energy_over_polarisations_eV": 5.32, "polarisation_of_plasmon_and_onset": "across c", "lowest_plasmon_eV": 11.92, "interband_onset_eV": null, "reflectance_percent": {"450 nm": 47, "550 nm": 52, "633 nm": 49, "650 nm": 50}, "permittivity_at_633_nm": {"ε1": -1.0, "ε2": 14}, "interband_ε2": {"0.5 eV": 28, "0.75 eV": 27, "1 eV": 26, "1.25 eV": 19, "1.5 eV": 16, "2 eV": 14, "3 eV": 9.3, "5 eV": 10}, "plasmonic_quality_−ε1/ε2_at_633_nm": 0.07, "colour_CIELAB": {"L*": 76, "a*": -3, "b*": 4, "C*": 4}, "sunlight_absorbed_by_an_opaque_piece_percent": 40, "daylight_through_a_10_nm_film_percent": 29, "width_of_hyperbolic_range_eV": 0.0, "absorption_of_a_small_sphere_in_water_um2_per_um3": {"400 to 700 nm": 20, "700 to 1350 nm": 7.0}, "mean_interband_ε2_from_800_to_2500_nm": 23}, "structure": {"cell": {"a": 2.93, "c": 3.938}, "sites": [["Ti", "1a", 0, 0, 0], ["Au", "1d", 0.5, 0.5, 0.5]], "relaxed_in": "r²SCAN", "starting_structure": "a calculated one from the Materials Project"}, "ground_state": {"method": "r²SCAN", "program": "dft", "energy_above_hull_meV_per_atom": 47, "magnetic_order": "antiferromagnetic"}, "notes_on_the_results": {"notes": ["The free electrons' plasma energy is 5.91 eV (6.2 across c and 5.3 along c). The plasmon is given for light polarised across c, where the crystal conducts best. That polarisation's ε₁ first rises through zero at 3.98 eV, but with an ε₂ of 6.2 that is too damped to count as a plasmon. The lowest zero that is sharp, or has little loss, is the plasmon at 11.92 eV.", "Up to 8 eV, the mean ε₂ of the transitions between bands has a local peak of 13 at 5.6 eV. For light polarised across c, the ε₂ of the transitions between bands is already over 1 at 0.3 eV, the lowest energy that is looked at, so no onset is given. A clear window, in which it stays under 1 just above the plasmon, is looked for only where the plasmon lies under 5 eV.", "At 633 nm, by axis, ε is −2.1 + 15i across c and 1.1 + 12i along c. Depending on the polarisation, it reflects 52% across c and 43% along c, a contrast of 9 points.", "Between 0.5 and 5 eV, a small sphere of it in water absorbs with its most prominent peak at 3.84 eV, where its cross-section for each volume is 44 μm² per μm³ and ε is −1.0 + 6.8i for the polarisation that absorbs most. The sphere's plasmon needs ε₁ near −3.5 and a small ε₂.", "From 1.80 eV to 3.98 eV, ε₁ is negative for one polarisation and positive for another, and that is the widest of several such stretches. But to count as hyperbolic it has to be larger in size than ε₂ in both, and no such range is 0.05 eV wide. Within that stretch it comes nearest at 3.64 eV, where ε is −2.2 + 8.4i across c and 2.9 + 5.1i along c.", "The remaining notes are on the crystal's structure and ground state.", "The crystal's relaxation began in space group Pm-3m with 2 atoms in the primitive cell, and didn't keep that symmetry.", "The crystal lies 47 meV per atom above another structure of this formula, one from the Materials Project in space group Pmma.", "Against the structure on which the magnetic orders were first compared, the lowest one's relaxation strains the crystal by up to 19.0%."]}, "run_times": {"this_property": ["r²SCAN single point with independent-particle optics (4 atoms, 3,072 k-points, 31 empty bands, spin-polarised): 8.4 min on 4 vCPUs (AMD EPYC)."]}}